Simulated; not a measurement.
{"formula": "ZrV2Ga2", "space_group": "I4/mmm", "property": "relaxed structure and formation energy", "method": {"name": "r²SCAN", "program": "dft", "known_error": "On magnetic metals in our tests, it missed measured formation enthalpies by 0.08 eV per atom and volumes by 2% on average. Its competing phases and elements may have used any of our builds. Put on one zero, their energies agreed within 0.13 meV per atom in nine of ten, but about one magnetic run in fifty ended in another state."}, "notes": ["A learned potential took the relaxation's first steps, and DFT finished it. No distortion of lower symmetry was looked for, except any that an order of spins or orbitals brings, so the crystal may be unstable against one.", "The hull is built from a list of measured and predicted phases of these elements, in the same method. Most of those were relaxed by a learned potential and then loosely by DFT, which in a few left the potential's cell as it was.", "In our tests the cohesive energies of 22 transition metals missed by 0.4 eV per atom on average, and a compound carries its elements' errors in proportion.", "The states at the Fermi level are averaged over about 0.1 eV.", "The formation energy is relative to ω-Zr (lower in r²SCAN than its usual form), bcc V and α-Ga.", "Our list of phases has no other structure of this formula, so none was compared."], "caution": "Some of these results are doubtful; see the notes after them.", "values": {"formation_energy_eV_per_atom": -0.411, "energy_above_hull_meV_per_atom": 62, "cohesive_energy_eV_per_atom": 4.55, "band_gap_eV": 0.0, "states_at_fermi_level_per_eV_per_atom": 0.48, "unenhanced_sommerfeld_coefficient_mJ_per_K2_per_mol_of_atoms": 1.12, "density_g_per_cm3": 6.77, "volume_Å3_per_atom": 16.32, "magnetic_order": "antiferromagnetic", "kind_of_order_is_decided_in_this_method": true, "net_moment_μB_per_formula_unit": 0.0, "dimensions_of_bonding": 3, "is_polar": false, "nearest_neighbours_Å": {"Ga–Ga": 2.39, "V–Ga": 2.57, "Zr–Ga": 2.88}, "neighbours": {"Zr": "8 Ga at 2.88 Å, 8 V at 3.50 Å and 4 Zr at 3.70 Å", "V": "4 Ga at 2.57 Å, 4 V at 2.62 Å and 4 Zr at 3.50 Å", "Ga": "1 Ga at 2.39 Å, 4 V at 2.57 Å and 4 Zr at 2.88 Å"}, "lowest_mixture_of_other_formulas": [{"formula": "V3Ga", "space_group": "Fm-3m", "share_of_atoms": 0.533, "formation_energy_eV_per_atom": -0.278, "structure_is_from": "our own calculations"}, {"formula": "Zr2Ga3", "space_group": "Fdd2", "share_of_atoms": 0.333, "formation_energy_eV_per_atom": -0.686, "structure_is_from": "the Materials Project"}, {"formula": "ZrGa", "space_group": "I4_1/amd", "share_of_atoms": 0.133, "formation_energy_eV_per_atom": -0.724, "structure_is_from": "the Materials Project"}], "energy_above_that_mixture_meV_per_atom": 62}, "structure": {"cell": {"a": 3.705, "c": 11.886}, "sites": [["Zr", "2a", 0, 0, 0], ["V", "4d", 0, 0.5, 0.25], ["Ga", "4e", 0, 0, 0.3996]], "relaxed_in": "r²SCAN", "before_relaxation": {"source": "a calculated one from the Alexandria database", "space_group": "I4/mmm", "cell": {"a": 3.691, "c": 11.943}, "sites": [["Zr", "2a", 0, 0, 0], ["V", "4d", 0, 0.5, 0.25], ["Ga", "4e", 0, 0, 0.3987]]}}, "notes_on_the_results": {"notes": ["Only some starts reach its moments, and DFT often gives such a metal moments that the real one lacks, so this one's may not be real."]}, "run_times": {"relaxation_and_ground_state": ["The learned potential PET-OMat, first guess at the structure, which DFT may not use (5 atoms): 9 s on 4 vCPUs (AMD EPYC).", "r²SCAN single point, 17 runs: from 5 s (5 atoms, 392 k-points, light settings) to 23 s (5 atoms, 1,125 k-points, spin-polarised) on 4 vCPUs (AMD EPYC), summing to 3.4 min.", "r²SCAN single point, 2 runs (10 atoms, 288 k-points, spin-polarised, light settings): 11 to 13 s each on 16 vCPUs (AMD EPYC).", "r²SCAN relaxation, 4 runs (5 atoms, 512 k-points): from 14 s (5 steps) to 26 s (spin-polarised, 6 steps) on 4 vCPUs (AMD EPYC), summing to 75 s.", "r²SCAN single point with band energies (5 atoms, 1,125 k-points, bands at 256 k-points, spin-polarised): 24 s on 16 vCPUs (AMD EPYC).", "Together these used 32 vCPU-minutes."]}}